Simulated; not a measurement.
{"material": "amorphous SiO₂/largely crystalline HfO₂ with an oxide layer of 75% Ba and 25% Yb", "family": "dipole layers between amorphous silica and largely crystalline hafnia", "design": {"dopant": "Yb", "codopant": "Ba", "share": 75}, "added_cations_1e14_per_cm2": {"Ba": 5.44, "Yb": 1.81}, "method": "Learned potentials made this structure. NEP89 quenched the two films, and PET-MAD relaxed them, and then, with every mass set to 25 u, melted the middle of the stack at 5000 K, held it at 3200 K for 4.5 ps, cooled it to 1400 K in 9 ps and then to 100 K, and relaxed it. r²SCAN in VASP at 420 eV (PAW, Γ point, dipole correction) then relaxed it for up to 12 steps, towards 0.12 eV/Å. Atoms tagged 0 stayed where the potentials put them, and those tagged 2 moved as one body. A threshold shift is the vacuum step of a blank, which is the same stack with a layer of HfO₂, less this stack's. The learned potential is poor for open 4f shells, so it melted Lu in place of Yb, and only the DFT relaxation tells the two apart. There Yb is trivalent, with its 4f electrons held in the core, so their levels are left out of the gap. Our DFT code has no PAW file of Eu, Gd or Yb with 4f in the core, so VASP calculated these cells. The undoped ones are our DFT code's.", "check_against_measurements": "This method missed its check: for six elements, differences between mean shifts were 0.32 V off, where 0.25 was allowed and predicting no change gives 0.44. That supports a large change's direction, and not its size. The other quantities are unchecked. No measured shift was compared for Ba. No measured shift was compared for Yb.", "limits": "There is no silicon channel, gate metal or fixed charge, and the layer was put at the interface by hand. The potentials have no explicit long-range electrostatics. PET-MAD's energies favour large dipoles more than r²SCAN's do, so it probably exaggerates differences between layers. The slab's free faces can set its gap. The melt's height is fixed by an assumed volume for each oxide, which the added thickness mostly repeats.", "note": "This is one small glass. Its step scatters from glass to glass by 0.6 to 1.2 V, depending on the layer, so only the mean of many is a prediction. A state's shares are of its weight inside VASP's PAW spheres, and another division would give other shares.", "zero_of_the_shifts": "The blank only adds HfO₂ to HfO₂, which should shift nothing, yet its vacuum step lies 0.26 ± 0.05 V from that of the stack with no layer, for an unknown cause. So the zero of these shifts is unsure by about that much, and those from the blank were mostly more negative than the measured ones.", "threshold_shift_of_all_cells_V": {"mean": -1.179, "standard_error": 0.086, "cells": 127, "mean_from_the_stack_with_no_layer": -0.911}, "r2SCAN": {"vacuum_step_hafnia_less_silica_eV": -0.694, "slab_gap_eV": 4.142, "highest_filled_state_shares": {"O": 0.92, "Si": 0.0, "Hf": 0.08, "Yb": 0.0, "Ba": 0.0}, "lowest_empty_state_shares": {"O": 0.23, "Si": 0.0, "Hf": 0.76, "Yb": 0.01, "Ba": 0.0}, "threshold_shift_V": -0.981, "largest_force_left_eV_per_angstrom": 0.163, "dopants": {"Ba": {"effective_coordination_number": 5.73, "oxygen_bond_angstrom": 2.707, "share_of_its_oxygens_on_Si": 0.39, "share_of_its_oxygens_on_Hf": 0.75}, "Yb": {"effective_coordination_number": 4.92, "oxygen_bond_angstrom": 2.163, "share_of_its_oxygens_on_Si": 0.1, "share_of_its_oxygens_on_Hf": 0.9}}, "Si_O_Si_bridges": 43, "oxygens_on_one_Si": 10, "O_O_bonds": 0}, "structure_from_the_learned_potentials": {"cell_angstrom": [10.5, 10.5, 30.0], "elements": "O O O Si O O O Si Si Si O O O O Si O O O O O O O O O O Si Si O O O Si Si O Si O O Si O O O Si Si Si O Si O O Si O O O O O O O O Si O Si O O Si Si O Si O Si Si O Si O O O Hf O O Hf O O Hf O O O Hf O O Hf Hf Hf O O Hf Hf O O O Hf Hf O O O O O O O Hf O Hf Hf Hf O O O O O O O Hf O O Hf O O Hf O Hf O O O Hf Hf O Hf O O O O O O O O Hf Hf O O O Yb O Ba Ba Yb O Ba O Ba O Ba O O O Ba", "tags": "10011101101011011000001010011010111000100000101001110010001011000011011122122111111212222111221121222212211112121222111122112111111121211222212111111111111111111", "positions_angstrom": [[7.746, 7.442, 11.565], [8.244, 7.063, 5.357], [1.873, 1.411, 7.176], [2.019, 3.778, 11.398], [1.056, 5.109, 11.767], [2.786, 6.243, 10.178], [1.326, 9.439, 7.445], [6.995, 6.097, 11.024], [10.216, 2.796, 9.8], [7.905, 9.722, 8.653], [5.514, 2.901, 12.707], [9.821, 8.393, 6.635], [2.355, 4.19, 16.348], [9.01, 1.51, 13.698], [4.308, 3.884, 6.566], [2.412, 10.147, 12.518], [5.876, 3.21, 10.103], [9.495, 9.501, 8.982], [7.973, 9.884, 5.442], [5.726, 4.216, 5.842], [7.394, 2.097, 5.709], [3.8, 10.243, 7.671], [8.832, 10.042, 11.859], [7.485, 3.846, 7.759], [7.391, 5.92, 9.474], [7.238, 3.66, 6.146], [0.405, 1.994, 6.926], [1.25, 3.188, 10.089], [7.478, 1.865, 11.532], [1.698, 5.361, 7.912], [3.87, 6.744, 11.294], [2.68, 9.256, 8.293], [3.529, 3.913, 10.762], [2.323, 9.06, 11.382], [9.908, 1.871, 11.113], [7.784, 0.582, 7.772], [1.443, 4.853, 6.382], [3.001, 4.612, 5.871], [7.338, 4.688, 11.816], [8.394, 4.509, 5.367], [8.338, 4.94, 8.617], [3.43, 1.327, 7.566], [1.965, 6.646, 8.851], [0.536, 7.417, 8.908], [2.986, 5.569, 16.987], [4.382, 4.26, 8.169], [9.26, 4.115, 9.686], [0.031, 8.687, 8.038], [7.431, 8.528, 7.614], [2.247, 9.653, 9.846], [3.846, 8.36, 11.29], [4.463, 5.863, 16.413], [0.649, 3.451, 6.289], [0.347, 5.81, 5.578], [7.059, 9.588, 10.047], [4.195, 2.248, 6.478], [9.213, 5.822, 5.894], [9.158, 5.789, 7.52], [6.578, 3.224, 11.593], [9.852, 1.128, 6.046], [3.164, 6.285, 12.716], [8.83, 1.159, 12.14], [8.248, 0.815, 6.218], [3.086, 7.684, 8.233], [8.273, 8.459, 6.199], [10.147, 2.132, 8.321], [1.472, 6.447, 12.623], [4.382, 3.369, 9.508], [3.798, 1.894, 9.038], [7.532, 9.089, 11.581], [1.278, 7.858, 11.785], [5.378, 6.24, 11.151], [9.164, 1.135, 22.367], [5.24, 9.972, 23.068], [2.024, 6.87, 16.801], [3.966, 2.829, 24.265], [5.439, 6.292, 22.755], [9.839, 0.109, 17.702], [9.514, 8.024, 21.887], [0.985, 3.948, 19.776], [2.76, 3.241, 19.862], [5.614, 7.722, 18.555], [4.719, 9.485, 15.494], [2.859, 7.855, 24.012], [6.945, 0.41, 16.113], [1.072, 4.505, 22.572], [5.333, 2.759, 22.725], [7.793, 1.092, 23.903], [0.402, 6.501, 22.555], [4.629, 10.185, 18.848], [5.979, 4.625, 19.001], [9.091, 0.685, 15.891], [2.619, 4.508, 23.875], [3.42, 9.81, 24.46], [8.866, 4.27, 21.99], [7.309, 6.787, 21.674], [0.001, 2.703, 22.832], [9.43, 1.586, 19.181], [6.039, 8.241, 23.557], [6.888, 6.08, 24.252], [3.826, 4.412, 22.229], [6.354, 4.478, 22.348], [2.522, 0.173, 17.171], [8.753, 9.613, 23.865], [1.165, 8.45, 23.102], [6.272, 6.242, 17.384], [4.861, 6.314, 20.717], [5.795, 0.866, 20.028], [7.586, 5.062, 20.416], [8.014, 7.714, 23.427], [5.655, 1.879, 18.145], [9.162, 2.762, 24.385], [0.385, 5.115, 18.28], [1.488, 2.838, 24.437], [1.59, 6.264, 24.316], [1.143, 0.846, 22.897], [10.364, 10.372, 20.331], [4.456, 8.252, 20.029], [3.895, 1.939, 15.957], [0.561, 1.608, 15.523], [10.251, 9.942, 22.304], [3.893, 7.882, 22.354], [7.67, 0.655, 19.579], [1.976, 2.118, 16.745], [6.177, 0.149, 24.643], [4.267, 4.437, 20.15], [5.685, 9.507, 21.05], [10.468, 2.597, 20.758], [0.063, 8.165, 18.297], [1.346, 6.818, 18.836], [7.079, 3.187, 17.786], [0.836, 2.241, 18.413], [7.926, 4.406, 23.75], [2.5, 8.402, 19.569], [6.456, 1.031, 22.338], [0.988, 6.014, 20.655], [9.026, 9.344, 15.195], [6.687, 2.845, 24.233], [9.318, 6.138, 23.762], [3.843, 1.033, 22.389], [4.044, 6.12, 24.274], [4.804, 0.417, 16.88], [2.719, 1.228, 24.036], [8.262, 3.374, 19.474], [6.861, 4.497, 16.373], [7.136, 7.372, 16.045], [6.798, 9.138, 14.947], [0.762, 6.462, 14.032], [9.668, 6.94, 16.144], [8.221, 8.595, 19.529], [1.183, 9.95, 18.703], [2.152, 3.033, 12.792], [0.023, 3.632, 14.01], [7.984, 6.151, 18.799], [4.399, 4.06, 14.502], [8.738, 2.297, 17.208], [4.677, 0.639, 11.804], [6.466, 9.408, 12.738], [3.148, 5.528, 18.643], [5.318, 2.728, 20.669], [2.268, 9.088, 14.975]]}, "structure_after_r2SCAN": {"cell_angstrom": [10.5, 10.5, 30.0], "elements": "O O O Si O O O Si Si Si O O O O Si O O O O O O O O O O Si Si O O O Si Si O Si O O Si O O O Si Si Si O Si O O Si O O O O O O O O Si O Si O O Si Si O Si O Si Si O Si O O O Hf O O Hf O O Hf O O O Hf O O Hf Hf Hf O O Hf Hf O O O Hf Hf O O O O O O O Hf O Hf Hf Hf O O O O O O O Hf O O Hf O O Hf O Hf O O O Hf Hf O Hf O O O O O O O O Hf Hf O O O Yb O Ba Ba Yb O Ba O Ba O Ba O O O Ba", "tags": "10011101101011011000001010011010111000100000101001110010001011000011011122122111111212222111221121222212211112121222111122112111111121211222212111111111111111111", "positions_angstrom": [[7.673, 7.515, 11.57], [8.244, 7.063, 5.357], [1.873, 1.411, 7.176], [2.027, 3.766, 11.366], [1.065, 5.114, 11.686], [2.805, 6.262, 10.171], [1.326, 9.439, 7.445], [6.978, 6.149, 11.01], [10.218, 2.803, 9.788], [7.905, 9.722, 8.653], [5.55, 3.088, 12.746], [9.821, 8.393, 6.635], [2.383, 4.51, 16.211], [8.865, 1.589, 13.635], [4.308, 3.884, 6.566], [2.173, 10.172, 12.51], [5.885, 3.328, 10.079], [9.495, 9.501, 8.982], [7.973, 9.884, 5.442], [5.726, 4.216, 5.842], [7.394, 2.097, 5.709], [3.8, 10.243, 7.671], [8.76, 10.086, 11.832], [7.485, 3.846, 7.759], [7.398, 5.947, 9.465], [7.238, 3.66, 6.146], [0.405, 1.994, 6.926], [1.257, 3.166, 10.067], [7.428, 1.922, 11.465], [1.698, 5.361, 7.912], [3.849, 6.802, 11.303], [2.68, 9.256, 8.293], [3.53, 3.916, 10.757], [2.278, 9.104, 11.36], [9.874, 1.921, 11.123], [7.784, 0.582, 7.772], [1.443, 4.853, 6.382], [3.001, 4.612, 5.871], [7.37, 4.746, 11.788], [8.394, 4.509, 5.367], [8.338, 4.94, 8.617], [3.43, 1.327, 7.566], [1.965, 6.646, 8.851], [0.536, 7.417, 8.908], [2.896, 5.942, 16.803], [4.382, 4.26, 8.169], [9.278, 4.133, 9.677], [0.031, 8.687, 8.038], [7.431, 8.528, 7.614], [2.206, 9.653, 9.825], [3.799, 8.415, 11.353], [4.379, 6.273, 16.276], [0.649, 3.451, 6.289], [0.347, 5.81, 5.578], [7.028, 9.597, 10.005], [4.195, 2.248, 6.478], [9.213, 5.822, 5.894], [9.158, 5.789, 7.52], [6.559, 3.287, 11.562], [9.852, 1.128, 6.046], [3.111, 6.312, 12.708], [8.743, 1.195, 12.078], [8.248, 0.815, 6.218], [3.086, 7.684, 8.233], [8.273, 8.459, 6.199], [10.147, 2.132, 8.321], [1.424, 6.465, 12.556], [4.382, 3.354, 9.507], [3.798, 1.894, 9.038], [7.429, 9.162, 11.55], [1.246, 7.863, 11.72], [5.357, 6.279, 11.184], [9.046, 1.588, 22.104], [5.123, 10.424, 22.805], [1.918, 7.216, 16.555], [3.849, 3.282, 24.003], [5.322, 6.745, 22.492], [9.73, 0.509, 17.555], [9.396, 8.492, 21.626], [0.869, 4.351, 19.464], [2.651, 3.686, 19.61], [5.543, 8.156, 18.321], [4.54, 9.871, 15.214], [2.742, 8.307, 23.749], [6.777, 0.689, 15.976], [0.954, 4.958, 22.31], [5.216, 3.212, 22.462], [7.676, 1.545, 23.64], [0.285, 6.954, 22.292], [4.494, 10.559, 18.625], [5.896, 5.032, 18.812], [8.921, 0.973, 15.755], [2.502, 4.961, 23.612], [3.303, 10.262, 24.198], [8.768, 4.708, 21.743], [7.206, 7.219, 21.422], [-0.116, 3.156, 22.569], [9.324, 2.018, 18.959], [5.922, 8.693, 23.294], [6.771, 6.532, 23.99], [3.708, 4.865, 21.967], [6.237, 4.93, 22.085], [2.432, 0.602, 17.002], [8.636, 10.066, 23.603], [1.048, 8.902, 22.84], [6.16, 6.598, 17.256], [4.761, 6.754, 20.464], [5.63, 1.291, 19.787], [7.513, 5.489, 20.2], [7.897, 8.166, 23.164], [5.407, 2.293, 17.881], [9.045, 3.215, 24.122], [0.29, 5.553, 17.984], [1.371, 3.291, 24.174], [1.473, 6.716, 24.053], [1.026, 1.299, 22.634], [10.237, 10.827, 20.094], [4.359, 8.681, 19.785], [3.771, 2.179, 15.53], [0.429, 1.905, 15.35], [10.134, 10.395, 22.041], [3.776, 8.335, 22.091], [7.496, 1.172, 19.292], [1.882, 2.482, 16.468], [6.06, 0.602, 24.38], [4.155, 4.868, 19.931], [5.577, 9.945, 20.801], [10.388, 3.026, 20.503], [0.008, 8.586, 17.987], [1.246, 7.244, 18.606], [6.933, 3.519, 17.631], [0.705, 2.696, 18.118], [7.808, 4.858, 23.488], [2.397, 8.803, 19.334], [6.339, 1.483, 22.076], [0.76, 6.442, 20.373], [8.898, 9.596, 15.191], [6.57, 3.297, 23.97], [9.201, 6.591, 23.5], [3.726, 1.485, 22.126], [3.927, 6.573, 24.011], [4.653, 0.754, 16.653], [2.602, 1.681, 23.773], [8.214, 3.832, 19.217], [6.721, 4.819, 16.229], [7.028, 7.572, 15.826], [6.696, 9.36, 14.845], [0.615, 6.447, 13.914], [9.515, 6.992, 16.026], [8.122, 9.058, 19.229], [1.082, 10.371, 18.516], [2.107, 3.024, 12.768], [-0.22, 3.776, 13.706], [7.893, 6.583, 18.578], [4.515, 4.489, 14.427], [8.56, 2.637, 16.971], [4.317, 0.918, 12.901], [6.381, 9.526, 12.704], [3.031, 5.978, 18.46], [5.201, 3.156, 20.417], [1.827, 9.343, 14.95]]}, "run_times": ["melt and quench of 2 cells with the learned potential PET-MAD, 64 runs (161 atoms): 2,278 to 5,481 s each on 4 vCPUs (AMD EPYC, Intel Xeon).", "r²SCAN relaxation in VASP, 127 runs (161 atoms): 1,347 to 9,140 s each on 16 vCPUs (AMD EPYC, Intel Xeon).", "HSE06 single point in VASP, 4 runs (161 atoms): 1,898 to 2,344 s each on 16 vCPUs (AMD EPYC)."]}